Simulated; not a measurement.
{"formula": "Fe3Sn", "space_group": "P6_3/mmc", "property": "dilute substitutional solute", "of": {"solute": "Ni"}, "method": {"name": "r²SCAN supercell, relaxed in a fixed cell and corrected for its strain", "program": "dft", "known_error": "In pure non-magnetic metals, plain r²SCAN missed 22 measured heats of solution by 0.13 eV on average and up to 0.5, 32 changes of volume by 0.6 Å³ and up to 3.8, with transition metals' the worst, and 18 bindings with a vacancy by 0.07 eV and up to 0.2, and all three heats at saturation were 0.3 to 0.7 eV too high; no compound was checked; no magnet was checked in this functional."}, "notes": ["One atom of Ni took the place of one of Fe or Sn in a ferromagnetic supercell of 48 atoms that repeats every 9.5 Å, and the atoms were relaxed in the fixed cell. Each of two unlike sites was calculated.", "The values leave out spin–orbit coupling.", "The remaining notes are on the crystal's structure and ground state.", "r²SCAN puts the magnetic metals Cr, Fe and Co too low in energy beside many of their compounds, so one that has been made can seem unstable, most of all where that element is among its competing phases. r²SCAN puts grey tin, the reference for Sn, about 0.1 eV per atom too far below white tin, the metal (against the real difference in Mehl et al., arXiv:2010.07168). So a metal's formation energy can be about 0.1 eV too high for each Sn atom, as our fit to measured intermetallics also finds, with a wide scatter. That changes its energy above the hull only where elemental Sn is a competing phase.", "r²SCAN can give a metal moments that are too large, or that the real one lacks, and can choose the wrong order."], "caution": "Some of these results are doubtful; see the notes after them.", "values": {"replaces": "Fe", "heat_of_solution_from_its_element_eV": -0.17, "chemical_potential_of_the_replaced_atom_for_that_heat_from_its_element_eV": 0.0, "heat_of_solution_at_saturation_eV": 0.3, "change_of_volume_Å3_per_solute_atom": -1.7, "solute_moment_μB": 0.4}, "structure": {"cell": {"a": 5.484, "c": 4.351}, "sites": [["Fe", "6h", 0.8493, 0.6986, 0.25], ["Sn", "2c", "1/3", "2/3", 0.25]], "relaxed_in": "r²SCAN", "starting_structure": "a measured one from the Crystallography Open Database"}, "ground_state": {"method": "r²SCAN", "program": "dft", "energy_above_hull_meV_per_atom": 64, "magnetic_order": "ferromagnetic"}, "notes_on_the_results": {"notes": ["Its heat of solution on Fe is −0.17 eV, counted from ferromagnetic fcc Ni (space group Fm-3m), so dissolving it gives off heat. By these energies the host lies above a mixture of other phases, and so can't grow in equilibrium. The conditions that those would set stand in for its growth, with a chemical potential, counted from the element at 0 K, of 0.00 eV for Fe. The heat would be 0.67 eV on Sn. At saturation the heat on Fe is 0.30 eV, with chemical potentials, counted from the elements at 0 K, of −0.46 eV for Ni and 0.00 eV for Fe, in equilibrium with elemental Fe and solid Fe₁₅Ni (structure by analogy). That heat depends on how stable solid Fe₁₅Ni really is, for which only a predicted structure was used. The higher the heat at saturation, the less dissolves. The host lies 64 meV per atom above its competing phases of other formulas, and is taken as level with them for the chemical potentials, which is a convention: setting them by the host and some of those phases could move a heat by many times that much.", "With the Ni on Fe, relaxing moves the nearest atoms: 6 Fe by 0.02 Å inwards on average; 4 Sn by 0.04 Å inwards. The Ni ends 0.19 Å off the site, and as nearest neighbours has 8 Fe at 2.61 to 2.88 Å and 4 Sn at 2.64 to 2.70 Å. By the cell's stress and the host's bulk modulus, each atom of Ni would shrink the crystal by 1.7 Å³, or 12% of a mean atom's volume. The Ni has a moment of 0.38 μB, along the host's. It changes the crystal's net moment by −1.99 μB.", "On Sn the Ni would change the volume by −8.8 Å³, has a moment of 0.81 μB along the host's, and has 12 Fe at 2.49 to 2.76 Å.", "No site between the atoms was calculated. Each cell was relaxed again after the Ni had been pushed 0.3 Å off its place, so that no symmetry could hold it. That lowered the cell's energy by 0.03 eV for the lone Ni on Sn, and the results above are for that form. A lower form may still have been missed. Zero-point motion and the entropy of vibrations are left out."]}, "run_times": {"this_property": ["Choice of a supercell: 3 s on 16 vCPUs (Intel Xeon).", "r²SCAN single point (8 atoms, 1,296 k-points, spin-polarised): 47 s on 4 vCPUs (AMD EPYC).", "r²SCAN single point, 2 runs (8 atoms, 1,296 k-points, spin-polarised): 48 to 52 s each on 4 vCPUs (AMD EPYC).", "r²SCAN single point, 9 runs (48 atoms, spin-polarised): from 37 s (25 k-points) to 10 min (6×6×6 k-mesh) on 16 vCPUs (AMD EPYC), summing to 27 min.", "r²SCAN relaxation in a fixed cell, 7 runs (48 atoms, 25 k-points, spin-polarised): from 84 s (4 steps) to 4.8 min (8 steps) on 16 vCPUs (AMD EPYC), summing to 17 min.", "Together these used 12 vCPU-hours.", "Its runs, timed or not, include those on the perfect crystal, but not any shared ones behind its elements' energies and its competing phases."]}}